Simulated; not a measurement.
{"formula": "PbSe", "space_group": "Fm-3m", "property": "point defect", "of": {"defect": "Li on Pb's site"}, "method": {"name": "r²SCAN+rVV10 supercell at one k-point, searched from several starting structures in PBEsol, corrected for its size, and set against HSE06's band edges, with the energies of the states that are stable or nearly so from a larger supercell of 128 atoms", "program": "VASP 6.6.1, with our DFT code for the band edges and the permittivity, and pydefect 0.10.1 for the correction", "known_error": "Twenty-four acceptors' levels were 0.26 eV from measured ones on average, and mostly too deep; formation energies were 0.5 eV off for Schottky and Frenkel pairs, nearly all in halides, and a like calculation of neutral oxygen vacancies was 0.8 eV off; those tests had no larger supercell, with which 21 acceptors' error fell from 0.22 to 0.16 eV."}, "notes": ["Charges from +1 to −1 were calculated, in a supercell of 54 atoms whose images lie 13.0 Å apart. There, at one mean-value k-point, away from Γ, VASP relaxed eight defect structures with PBEsol, and then, with r²SCAN+rVV10, the best at each charge that the defect held. A relaxation stops, often at its first step in the second functional, once it is predicted to gain under 4 meV more in the first or 8 meV in the second, and that gain is counted. One that runs out of steps may have up to 50 meV left. The size correction (after Kumagai and Oba) uses a static permittivity of over 200.", "The remaining notes are on the crystal's structure and ground state.", "Without spin–orbit coupling, the gap in r²SCAN+rVV10 of a compound of Pb, Bi or Po can be far wider than the real one, as it is in PbTe and Bi₂Te₃.", "With spin–orbit coupling a gap in r²SCAN+rVV10 is usually too narrow, so it needn't be nearer the real one than the gap without."], "caution": "Some of these results are doubtful; see the notes after them.", "structure": {"cell": {"a": 6.14}, "sites": [["Pb", "4a", 0, 0, 0], ["Se", "4b", 0.5, 0.5, 0.5]], "relaxed_in": "r²SCAN+rVV10", "starting_structure": "a measured one from the Crystallography Open Database"}, "values": {"host_band_gap_eV": 0.72, "stable_charges": [0, -1], "transition_levels": [{"charges": "0/-1", "above_valence_band_eV": 0.0, "below_conduction_band_eV": 0.72, "kind": "shallow acceptor"}], "formation_energy_with_fermi_level_at_valence_band_top_eV": {"0": 0.27, "-1": 0.27}, "formation_energy_with_fermi_level_in_mid_gap_eV": -0.09, "growth_for_these_energies": {"favours_the_defect": "most", "chemical_potentials_from_elements_at_0_K_eV": {"Li": -2.13, "Pb": -1.34}, "in_equilibrium_with": ["elemental Se", "solid Li₂Se from the Materials Project"]}}, "ground_state": {"method": "r²SCAN+rVV10", "program": "our DFT code", "energy_above_hull_meV_per_atom": 0, "magnetic_order": "none"}, "notes_on_the_results": {"notes": ["Aligned by the mean electrostatic potential, HSE06's valence-band top lies 0.11 eV below r²SCAN+rVV10's, and its conduction-band bottom 0.04 eV above r²SCAN+rVV10's, whose gap is 0.57 eV with the supercell's settings. Spin–orbit coupling is left out, and may narrow that gap by up to about 1 eV. Unless it is said below, a deep level stays put while those edges move, so its depth changes by that edge's shift.", "With r²SCAN+rVV10, VASP also relaxed the states that are stable or nearly so in a larger supercell, of 128 atoms whose images lie 17.4 Å apart, and corrected them likewise. That changed their energies by +0.09 eV at −1. The results include those changes, while the structures and any other state's energy are the first cell's. Counting from the valence-band top, the first cell alone gave (0/−1) shallow, under 0.01 eV from the valence-band top by a hydrogen-like model.", "The level (0/−1) is shallow: no deeper state of its hole was found by a search that began in PBEsol, and a hydrogen-like model with a calculated band mass of 0.15 free-electron masses binds it by under 0.01 eV.", "At a charge of −1, it has 6 Se at 2.93 to 3.02 Å, where Pb had 6 Se at 3.07 Å.", "With the Fermi level at the valence-band top, the formation energy is 1.40 eV at a charge of +1. By these runs that charge is never stable, and in a larger cell the defect may not keep it.", "With the Fermi level less than 0.45 eV below the conduction-band bottom its energy is below zero, so it would form until it had pushed the Fermi level back.", "Places off the site weren't searched at a charge of −1, and so small an ion may lie lower at one. Only the nearest neighbours are listed, so longer bonds may be left out.", "The remaining notes are on the crystal's structure and ground state.", "An estimate puts this formula's other structure higher. It rests on a stored DFT result in our DFT code's r²SCAN+rVV10."]}, "run_times": {"this_property": ["Our DFT code, r²SCAN single point, 2 runs (2 atoms): 3 s (6×6×6 k-mesh) and 5 s (9×9×9 k-mesh) on 4 vCPUs.", "Our DFT code, r²SCAN single point with band energies, 3 runs (2 atoms, 7×7×7 k-mesh): from 3 s (bands at 3 k-points) to 5 s (bands at 4 k-points) on 4 vCPUs, summing to 13 s.", "Our DFT code, HSE06 single point (2 atoms, 6×6×6 k-mesh): 5 s on 16 vCPUs (AMD EPYC).", "Our DFT code, r²SCAN DFPT Γ-point phonons, permittivity and Born charges with their ground state (2 atoms, 9×9×9 k-mesh, 9×9×9 k-mesh for the density and further k-points of its own for the field's response): 30 s on 4 vCPUs (Intel Xeon).", "Our DFT code, r²SCAN DFPT Γ-point phonons with their ground state (2 atoms, 14×14×14 k-mesh): 6 s on 16 vCPUs (AMD EPYC).", "pydefect, finite-size charge corrections, 8 runs: 1 to 2 s each on 4 vCPUs, summing to 15 s.", "Its runs, timed or not, include those on the perfect crystal, and any on an element, but not those behind its hull of competing phases."]}}